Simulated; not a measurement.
{"film": "amorphous In–Ga oxide (In:Ga = 3:1)", "defect": "one added H", "method": "Plane-wave PAW DFT in VASP 6.6.1, with the potentials In_d, Ga_d_GW, Zn, O and H, at 450 eV, in a periodic amorphous cell of about 72 metal atoms, made self-consistent at the one k-point (¼, ¼, ¼). Each run begins with a rough one in PBEsol, which in a charged cell gives a BRMIX warning, as it starts from neutral atoms. Every run is a single point at a structure that r²SCAN relaxed in our DFT code, in a cell that a learned potential had quenched. A defect's structure is a minimum from a search about one site. It needn't be the lowest there, nor its charge the stable one. The cell has one defect for about 100 O, and a uniform background cancels any charge. Its O are matched to the perfect film's by the least movement, which also names any vacant site, and a distance from the defect is from the nearest of that site and its H. r²SCAN and LAK are meta-GGAs, and HSE06 is a screened hybrid. A quadrupole coupling, as NMR sees it, is C_Q = eQV_zz/h, where V_zz is the largest principal value in size of the electric field gradient at the nucleus, with the atoms at rest and no spin. η is that tensor's asymmetry, from 0 to 1, and near 1 the sign of C_Q means little. Q is 2.85783 for ²H, −25.58 for ¹⁷O, 772 for ¹¹⁵In, 107 for ⁷¹Ga and 122 for ⁶⁷Zn, in mb (Pyykkö, Mol. Phys. 116, 1328, 2018), the last good to 8%. The cores are frozen, so their polarisation is left out. The atoms described are any H, any hydroxyl's O, the nearest metal to any H on metal and, where electrons are trapped, the nearby metal or pair of metals whose spheres gain most s electrons in r²SCAN. Beside an H, those must also match the metals that hold the electrons in our DFT code. If that leaves no O or no metal, the most changed one is added, which is that within 4 Å whose 1s level the defect moves most, up or down. In, Ga and Zn count as bonded to O within 2.65, 2.35 and 2.5 Å, and to H within 2.45, 2.2 and 2.25, and H to O within 1.3.", "film's_making": "The film is modelled by 8 cubic, periodic and stoichiometric cells of 180 atoms, with no surface and no hydrogen of their own. A learned potential cooled each from a melt, at 10 K/ps from 1,900 to 700 K, at no pressure. r²SCAN relaxed the cells to zero pressure, though a cube keeps a shear stress of about 1 GPa, and aged them: it put a vacancy (neutral, and +2) or a proton at each O, or a hydride beside each metal atom, relaxed, undid that and relaxed again, and kept any form that was over 0.04 eV lower with no O–O or metal–metal bond. A wider search can still find lower ones. A sputtered or ALD film isn't made so, and its structure may differ.", "known_errors": "Against PySCF's r²SCAN with all electrons in 11 small molecules, the gradients at In, Ga and Zn were on average 10 to 12% too small with the usual potentials, and 2 to 4% with semicore ones, which free the next s and p shells. With either they were about 4% too small at O, and 3% too large at H. In four cells of amorphous InGaZnO₄, semicore potentials raised In's by 10%, Ga's by 9% and Zn's by 4%. No value here is corrected for that. In five defects' cells with the usual potentials, a cutoff of 600 eV or four k-points moved an element's in r²SCAN by under 1% on average. No larger cell was tried, and no second code has repeated a film.", "lab_check": "Against seven measured couplings of Zn, Ga and O in crystalline oxides and hydroxides, r²SCAN's median miss was 20%, which misses our bar of 15%, LAK's 20% and HSE06's 18%. r²SCAN's were 20 to 26% too small at three Ga, 43% at the one Zn, and up to 17% too large at three O. With semicore potentials, which we tried afterwards, its median miss was 18%. We found none at In or H, or in a film.", "series": "Quadrupole couplings: added H atoms in amorphous In–Ga oxide (In:Ga = 3:1)", "cell": {"name": "cell 4, site 122", "atoms_with_no_defect": "In54 Ga18 O108", "side_Å": 13.26, "film's_density_g/cm³": 6.51}, "charge": "−1", "hydrogen_is": "a hydroxyl", "atoms_within_4_Å_of_the_defect_or_described_below,_by_their_numbers_in_this_cell,_xyz_in_Å": "H 180: 0.00 0.00 0.00; O 127: 0.80 -0.32 -0.51; O 148: -1.49 0.37 0.60; In 37: 0.98 -2.40 0.34; O 72: -0.62 -1.88 1.73; In 22: -2.09 0.90 -1.34; In 36: 2.22 1.48 -0.59; Ga 69: -2.30 -1.44 0.62; Ga 65: 0.39 -1.05 -2.64; O 153: -0.64 0.48 -2.80; O 122: 0.01 -2.59 -1.64; In 18: 2.69 -0.16 1.69; O 158: -2.69 -1.22 -1.30; O 161: 1.12 0.07 3.09; O 80: 1.31 3.08 0.43; Ga 61: -0.44 -0.89 3.33; In 47: -2.32 1.72 2.04; O 174: 1.14 2.59 -2.31; O 144: 2.24 -0.96 -2.83; O 130: -2.05 2.98 -1.11; O 75: 2.50 -2.30 1.90; In 6: -0.39 3.89 -0.31; O 165: -2.15 -0.11 3.35", "about_this_form": ["In r²SCAN this form's highest filled level lies over the conduction edge or within 0.3 eV of it, so in a larger cell the band may take its electrons.", "Its H is bonded as at charge +1, and metals nearby trap the two further electrons. Except in Ga-rich films with no In, such forms nearly always lie over their site's form at +1 in HSE06, even with the Fermi level at the conduction edge."], "nuclei": [{"nucleus": "²H of atom 180", "is": "a hydroxyl's H", "neighbours_(and_how_many_O_each_metal_has)": "nearest O at 1.003 and 1.65 Å; its O has In at 2.25 Å (6 O), Ga at 2.28 Å (5 O), In at 2.29 Å (4 O)", "C_Q_MHz": {"r²SCAN": 0.185, "LAK": 0.183, "HSE06": 0.186}, "η": {"r²SCAN": 0.06, "LAK": 0.06, "HSE06": 0.06}}, {"nucleus": "¹⁷O of atom 127", "is": "a hydroxyl's O", "neighbours_(and_how_many_O_each_metal_has)": "In at 2.25 Å (6 O), Ga at 2.28 Å (5 O), In at 2.29 Å (4 O); H at 1.003 Å", "from_the_defect_Å": 1.0, "in_the_perfect_film": "In at 2.05 Å (4 O), In at 2.07 Å (5 O), In at 2.13 Å (6 O)", "moved_from_there_Å": 1.29, "in_the_perfect_film_in_r²SCAN": {"C_Q_MHz": 5.66, "η": 0.28}, "C_Q_MHz": {"r²SCAN": 4.63, "LAK": 4.8, "HSE06": 4.92}, "η": {"r²SCAN": 0.72, "LAK": 0.82, "HSE06": 0.64}}, {"nucleus": "¹¹⁵In of atom 18", "is": "a metal with a share of the trapped electrons", "neighbours": "O at 2.04, 2.11 and 2.16 Å; nearest metal In at 2.84 Å", "from_the_defect_Å": 3.18, "in_the_perfect_film": "O at 1.97, 2.03, 2.05 and 2.10 Å; nearest metal In at 3.06 Å", "moved_from_there_Å": 0.4, "s_electrons_gained_in_r²SCAN": 0.14, "in_the_perfect_film_in_r²SCAN": {"C_Q_MHz": -302, "η": 0.71}, "C_Q_MHz": {"r²SCAN": 283, "LAK": 292, "HSE06": 302}, "η": {"r²SCAN": 0.41, "LAK": 0.51, "HSE06": 0.48}}, {"nucleus": "¹¹⁵In of atom 36", "is": "a metal with a share of the trapped electrons", "neighbours": "O at 2.08, 2.11, 2.29 and 2.32 Å; nearest metal In at 2.84 Å", "from_the_defect_Å": 2.73, "in_the_perfect_film": "O at 2.07, 2.09, 2.10, 2.18 and 2.23 Å; nearest metal Ga at 3.27 Å", "moved_from_there_Å": 0.68, "s_electrons_gained_in_r²SCAN": 0.08, "in_the_perfect_film_in_r²SCAN": {"C_Q_MHz": 133, "η": 0.71}, "C_Q_MHz": {"r²SCAN": 282, "LAK": 286, "HSE06": 300}, "η": {"r²SCAN": 0.7, "LAK": 0.61, "HSE06": 0.64}}], "other_atoms_within_4_Å": {"columns": "the atom (and its neighbours), its distance from the defect in Å, C_Q in MHz in the perfect film in r²SCAN, the same here in r²SCAN, LAK and HSE06, and η here in r²SCAN", "rows": ["O 148 (In2Ga) 1.65 4.55 3.33 3.17 3.45 0.60", "In 37 (6 O) 2.61 72 59 58 61 0.33", "O 72 (In2Ga2) 2.63 -2.70 -2.74 -2.66 -2.76 0.84", "In 22 (5 O, was 6 O) 2.64 -136 121 120 128 0.67", "Ga 69 (5 O) 2.79 16.0 10.7 10.8 11.0 0.87", "Ga 65 (5 O, was 4 O) 2.86 8.6 -13.8 -13.9 -14.2 0.28", "O 153 (InGa2, was In2Ga) 2.91 3.39 5.01 4.67 5.24 0.26", "O 122 (In3Ga) 3.07 -2.52 -2.51 -2.43 -2.58 0.49", "O 158 (In3Ga) 3.23 3.34 3.74 3.55 3.92 0.74", "O 161 (InGa2) 3.28 6.15 5.71 5.24 5.99 0.45", "O 80 (In2Ga) 3.38 6.21 6.15 5.67 6.37 0.33", "Ga 61 (4 O) 3.47 17.5 19.8 19.8 20.3 0.12", "In 47 (6 O) 3.54 -120 -110 -109 -117 0.36", "O 174 (InGa2, was In2Ga2) 3.65 2.82 3.53 3.35 3.68 0.14", "O 144 (InGa2) 3.73 5.81 5.98 5.64 6.17 0.57", "O 130 (In2Ga) 3.78 4.82 5.15 4.80 5.35 0.51", "O 75 (In4) 3.90 -1.97 -2.99 -2.81 -3.07 0.57", "In 6 (5 O, was 6 O) 3.92 238 -255 -254 -270 0.95", "O 165 (In3Ga) 3.98 -2.29 -2.30 -2.26 -2.29 0.10"]}, "run_times": ["r²SCAN ground state, with core levels and field gradients, in VASP, 2 runs (180 to 181 atoms): 552 to 753 s each on 16 vCPUs (AMD EPYC, Intel Xeon).", "LAK ground state, with core levels and field gradients, in VASP (181 atoms): 868 s on 16 vCPUs (AMD EPYC).", "HSE06 ground state, with core levels and field gradients, in VASP (181 atoms): 2,679 s on 16 vCPUs (AMD EPYC)."]}